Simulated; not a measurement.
{"formula": "MgZnSi", "space_group": "F-43m", "property": "band gap", "method": {"name": "HSE06, without phonons or spin–orbit coupling", "program": "dft", "known_error": "In our tests HSE06 closed several narrow gaps, of up to 0.3 eV, and an optical one of 0.75 eV. A zero can also be false where the real crystal has a lower symmetry."}, "structure": {"cell": {"a": 6.061}, "sites": [["Mg", "4a", 0, 0, 0], ["Zn", "4b", 0.5, 0.5, 0.5], ["Si", "4c", 0.25, 0.25, 0.25]], "relaxed_in": "r²SCAN", "starting_structure": "a calculated one from the Alexandria database"}, "values": {"band_gap_eV": 0.0}, "ground_state": {"method": "r²SCAN", "program": "dft", "energy_above_hull_meV_per_atom": 80, "band_gap_eV": 0.0, "magnetic_order": "none"}, "notes_on_the_results": {"notes": ["The valence and conduction bands overlap, by at least 0.17 eV."]}, "run_times": {"this_property": ["HSE06 single point with band energies (3 atoms, 7×7×7 k-mesh, bands at 4 k-points): 8 s on 16 vCPUs (Intel Xeon)."]}}